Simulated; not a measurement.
{"formula": "Ba7Au5", "space_group": "C2/m", "property": "plasma frequency and Fermi velocity", "method": {"name": "r²SCAN", "program": "The DFT code and BoltzTraP2 26.3.1", "known_error": "In our tests on 28 metals, its plasma frequencies missed the measured ones by 13% in the median and were mostly too high, most of all in the magnets Fe and FeSn, at 1.7 and 2.6 times the measured."}, "notes": ["BoltzTraP2 interpolated the bands from 946 irreducible k-points. The sums over the Fermi surface are at 300 K, without spin–orbit coupling. The plasma frequency is Drude's, unscreened. All electrons are taken to have one mean free path λ, which isn't calculated. Correlations that make electrons heavier are left out."], "values": {"plasma_frequency_eV": 2.03, "rms_fermi_velocity_1e5_m_per_s": 3.15, "resistivity_times_mean_free_path_1e-16_ohm_m2": 40.4, "lowest_plasma_frequency_eV": 1.75, "highest_plasma_frequency_eV": 2.22, "resistivity_times_mean_free_path_along_best_axis_1e-16_ohm_m2": 33.6, "resistivity_times_mean_free_path_along_worst_axis_1e-16_ohm_m2": 54.7}, "structure": {"cell": {"a": 15.526, "b": 4.598, "c": 14.125, "beta": 104.33}, "sites": [["Ba", "2a", 0, 0, 0], ["Ba", "4i", 0.1542, 0, 0.5494], ["Ba", "4i", 0.2397, 0, 0.857], ["Ba", "4i", 0.4598, 0, 0.716], ["Au", "2d", 0, 0.5, 0.5], ["Au", "4i", 0.2011, 0, 0.3153], ["Au", "4i", 0.3831, 0, 0.0756]], "relaxed_in": "r²SCAN", "starting_structure": "a calculated one from the Alexandria database"}, "ground_state": {"method": "r²SCAN", "program": "dft", "energy_above_hull_meV_per_atom": 14, "magnetic_order": "none"}, "notes_on_the_results": {"notes": ["The plasma frequency is 2.22 eV at 15° from c, 2.09 at 15° from the normal to the bc plane and 1.75 along b, with a root mean square of 2.03. On their own k-mesh, these sums have 0.65 states per eV and atom at the Fermi level.", "The resistivity times λ is 33.6 × 10⁻¹⁶ Ω m² at 19° from [10−1], 38.1 at 13° from [101] and 54.7 along b, with a harmonic mean of 40.4."]}, "run_times": {"this_property": ["r²SCAN single point with band energies, 7 runs (12 atoms, 120 k-points): from 20 s (bands at 50 k-points) to 70 s (bands at 946 k-points) on 16 vCPUs (AMD EPYC), summing to 4.7 min.", "BoltzTraP2, band interpolation and Boltzmann transport, 4 runs (12 atoms, 8 bands): from 2 s (50 irreducible k-points) to 5 s (946 irreducible k-points) on 4 vCPUs (AMD EPYC), summing to 12 s.", "Together these used 76 vCPU-minutes."]}}